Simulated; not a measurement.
{"formula": "SrMnGe", "space_group": "P4/nmm", "property": "core-level binding energy in X-ray photoemission", "of": {"line": "Sr 3d5/2"}, "method": {"name": "HSE06 without the valence electrons' spin–orbit coupling, with a core electron taken out of one atom in a supercell of 96 atoms, and the valence electrons relaxed (ΔSCF)", "program": "dft", "known_error": "In our tests without moments, this calculation in HSE06 put 15 measured lines of elements past Ti too low by 0.4 to 2.8 eV, so only differences between one element's crystals should be set against measurements."}, "notes": ["The spins were started in the crystal's antiferromagnetic order.", "Counted from the valence band's top, an energy tells as much of that top as of the atom's charge, and a spectrum that is counted from the Fermi level would lie higher.", "The energies are the calculation's own, with no measured line to set their scale. In the supercell, the DFT code's search for a lower state of the electrons was off. Satellites, vibrations and surfaces are left out.", "The remaining notes are on the crystal's structure and ground state.", "r²SCAN can choose the wrong magnetic order, or give one to a crystal that really has none."], "caution": "Some of these results are doubtful; see the notes after them.", "structure": {"origin_choice": 2, "cell": {"a": 4.398, "c": 7.476}, "sites": [["Sr", "2c", 0.25, 0.25, 0.3294], ["Mn", "2a", 0.75, 0.25, 0], ["Ge", "2c", 0.25, 0.25, 0.7983]], "relaxed_in": "r²SCAN", "starting_structure": "a calculated one from the Materials Project"}, "values": {"binding_energy_from_the_valence_band_top_eV": null, "counted_from": "the valence band's top"}, "ground_state": {"method": "r²SCAN", "program": "dft", "energy_above_hull_meV_per_atom": 0, "magnetic_order": "antiferromagnetic"}, "notes_on_the_results": {"notes": ["The hole leaves the supercell charged, and the permittivity with which that is corrected for couldn't be calculated. So the energies are too low, by up to about 1.5 eV in a supercell of the usual size, and aren't counted as this crystal's values. The range over the sites needs no such correction.", "These are the figures that aren't counted. Sr 138.64 eV. The same calculation in plain r²SCAN gives 136.62 eV. Part of that difference is the core's own, and alike in all of the element's crystals.", "The remaining notes are on the crystal's structure and ground state.", "Calculated moments can open a gap as narrow as this crystal's in one that is really a metal, as r²SCAN's do in TaSe₂, though a real gap may also be wider."]}, "run_times": {"this_property": ["HSE06 single point (12 atoms, 32 k-points, spin-polarised): 34 s on 16 vCPUs (AMD EPYC).", "PBEsol+U DFPT permittivity and Born charges with their ground state, stopped by an error (12 atoms, 128 k-points, spin-polarised): 19 s on 16 vCPUs (AMD EPYC).", "HSE06 ΔSCF core-level binding energy from a ground state and a core-hole run (96 atoms, 4 k-points, spin-polarised): 3.0 h on 32 vCPUs (AMD EPYC).", "r²SCAN single point (12 atoms, 32 k-points, spin-polarised): 11 s on 4 vCPUs (AMD EPYC).", "r²SCAN ΔSCF core-level binding energy from a ground state and a core-hole run (96 atoms, 4 k-points, spin-polarised): 6.7 min on 16 vCPUs (AMD EPYC).", "Together these used 97 vCPU-hours."]}}